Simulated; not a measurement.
{"formula": "MnCu6Zn", "space_group": "C2/m", "property": "relaxed structure and formation energy", "method": {"name": "r²SCAN", "program": "dft", "known_error": "On magnetic metals in our tests, it missed measured formation enthalpies by 0.08 eV per atom and volumes by 2% on average. Its competing phases and elements may have used any of our builds. Put on one zero, their energies agreed within 0.13 meV per atom in nine of ten, but about one magnetic run in fifty ended in another state."}, "notes": ["A learned potential took the relaxation's first steps, and DFT finished it. No distortion of lower symmetry was looked for, except any that an order of spins or orbitals brings, so the crystal may be unstable against one.", "The hull is built from a list of measured and predicted phases of these elements, in the same method. Most of those were relaxed by a learned potential and then loosely by DFT, which in a few left the potential's cell as it was.", "In our tests the cohesive energies of 22 transition metals missed by 0.4 eV per atom on average, and a compound carries its elements' errors in proportion.", "The states at the Fermi level are averaged over about 0.1 eV.", "A label such as Cu1 counts that element's sites, in the structure's order.", "The formation energy is relative to antiferromagnetic δ-Mn (lower in r²SCAN than its usual form), fcc Cu and hcp Zn.", "Our list of phases has no other structure of this formula, so none was compared.", "r²SCAN can give a metal moments that are too large, or that the real one lacks, and can choose the wrong order."], "values": {"formation_energy_eV_per_atom": -0.051, "energy_above_hull_meV_per_atom": 9, "cohesive_energy_eV_per_atom": 3.56, "band_gap_eV": 0.0, "states_at_fermi_level_per_eV_per_atom": 0.28, "unenhanced_sommerfeld_coefficient_mJ_per_K2_per_mol_of_atoms": 0.65, "density_g_per_cm3": 8.62, "volume_Å3_per_atom": 12.07, "magnetic_order": "antiferromagnetic", "kind_of_order_is_decided_in_this_method": true, "net_moment_μB_per_formula_unit": 0.0, "dimensions_of_bonding": 3, "is_polar": false, "nearest_neighbours_Å": {"Cu–Cu": 2.55, "Cu–Zn": 2.56, "Mn–Cu": 2.57}, "neighbours": {"Mn": "12 Cu (4 at 2.57, 6 at 2.58 and 2 at 2.59 Å) [cuboctahedron]", "Cu1": "8 Cu at 2.55 to 2.58 Å, 3 Zn (1 at 2.57 and 2 at 2.58 Å) and 1 Mn at 2.58 Å [cuboctahedron]", "Cu2": "1 Zn at 2.57 Å, 8 Cu (2 at 2.57, 2 at 2.58 and 4 at 2.59 Å) and 3 Mn (2 at 2.57 and 1 at 2.59 Å) [cuboctahedron]", "Cu3": "8 Cu at 2.55 to 2.59 Å, 2 Zn at 2.56 Å and 2 Mn at 2.58 Å [cuboctahedron]", "Zn": "12 Cu (4 at 2.56, 4 at 2.57 and 4 at 2.58 Å) [cuboctahedron]"}, "shortest_distances_of_other_pairs_Å": {"Mn–Zn": 3.63, "Mn–Mn": 3.64, "Zn–Zn": 3.64}, "lowest_mixture_of_other_formulas": [{"formula": "Cu3Zn", "space_group": "Pm-3m", "share_of_atoms": 0.5, "formation_energy_eV_per_atom": -0.076, "structure_is_by_analogy": true}, {"formula": "MnCu4", "space_group": "I4/m", "share_of_atoms": 0.446, "formation_energy_eV_per_atom": -0.036, "structure_is_by_analogy": true}, {"formula": "Mn2Cu", "space_group": "I4/mmm", "share_of_atoms": 0.054, "formation_energy_eV_per_atom": -0.118, "structure_is_from": "our own calculations"}], "energy_above_that_mixture_meV_per_atom": 9}, "structure": {"cell": {"a": 8.165, "b": 3.638, "c": 7.268, "beta": 116.55}, "sites": [["Mn", "2a", 0, 0, 0], ["Cu", "4i", 0.2505, 0, 0.3768], ["Cu", "4i", 0.2505, 0, 0.8739], ["Cu", "4i", 0.4991, 0, 0.2521], ["Zn", "2c", 0, 0, 0.5]], "relaxed_in": "r²SCAN", "before_relaxation": {"source": "a calculated one from the Alexandria database", "space_group": "C2/m", "cell": {"a": 8.27, "b": 3.62, "c": 7.441, "beta": 116.55}, "sites": [["Mn", "2a", 0, 0, 0], ["Cu", "4i", 0.2491, 0, 0.3743], ["Cu", "4i", 0.2508, 0, 0.876], ["Cu", "4i", 0.4996, 0, 0.2498], ["Zn", "2c", 0, 0, 0.5]]}}, "run_times": {"relaxation_and_ground_state": ["The learned potential PET-OMat, first guess at the structure, which DFT may not use (8 atoms): 26 s on 4 vCPUs (AMD EPYC).", "r²SCAN single point (8 atoms, 98 k-points, spin-polarised): 13 s on 4 vCPUs (AMD EPYC).", "r²SCAN single point, 11 runs (spin-polarised): from 10 s (8 atoms, 512 k-points, light settings) to 1.9 min (32 atoms, 200 k-points, light settings) on 16 vCPUs (AMD EPYC), summing to 5.5 min.", "r²SCAN relaxation, 3 runs (spin-polarised): from 20 s (8 atoms, 400 k-points, 6 steps) to 50 s (16 atoms, 480 k-points, 5 steps) on 16 vCPUs (AMD EPYC), summing to 90 s.", "r²SCAN single point with band energies, 2 runs (16 atoms, 480 k-points, spin-polarised): 45 s (bands at 167 k-points) and 47 s (bands at 166 k-points) on 16 vCPUs (AMD EPYC).", "Together these used 2.3 vCPU-hours."]}}